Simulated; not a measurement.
{"formula": "Hg4Te2SeS", "space_group": "I-42m", "property": "Seebeck coefficient against doping and temperature", "of": {"carriers": "holes"}, "method": {"name": "Boltzmann equation at a constant relaxation time, on HSE06's bands with spin–orbit coupling, as our own script fitted them to its levels and r²SCAN's", "program": "The DFT code and BoltzTraP2 26.3.1", "known_error": "In our tests on five undoped semimetals at 300 K, it had the wrong sign in two, and missed the measured coefficients by 8 to 79 μV/K, while it gave another, Fe₂VAl, a false gap of about 1 eV. In later tests with the DFT code on ScAs and WSi₂, whose bands overlap by over 1 eV, it had the right signs, and missed their small coefficients by up to 7 μV/K. In our tests on 16 doped crystals with gaps under 1 eV in r²SCAN, it missed 66 measured coefficients by 20 μV/K in the median, and nine in ten by under 70."}, "notes": ["BoltzTraP2 interpolated the bands from 213 k-points that symmetry leaves distinct, and misses further points near the edges by about 2 meV.", "The undoped values hang on the gap, and the coefficient above all on the assumption that electrons and holes have the same relaxation time.", "Each mass is that of one parabolic band with as many holes and the same conductivity or Seebeck coefficient. Those are of the holes alone, and count the undoped crystal's own among them.", "The values without an axis are for grains of all orientations side by side.", "While one sign of carrier conducts, the coefficient depends on how the relaxation time changes with energy, and not on its length. The second set of values has scattering in proportion to the density of states, which in doped crystals missed measurements by more, nearly always falling short, and sometimes had the wrong sign.", "Doping only moves the Fermi level in the static crystal's bands, which is crude at 10²¹ per cm³. Phonon drag and polarons are left out, and whether the crystal can be so doped or so heated isn't calculated."], "caution": "Some of these results are doubtful; see the notes after them.", "values": {"net_doping_per_cm3": [1e+18, 1e+19, 1e+20, 1e+21], "seebeck_coefficient_microvolt_per_K": {"300 K": [12, 145, 81, 31], "600 K": [-42, 70, 146, 63], "900 K": [-46, 6, 176, 93]}, "seebeck_coefficient_with_scattering_by_density_of_states_microvolt_per_K": {"300 K": [-105, -52, 15, 0], "600 K": [-95, -116, -34, 11], "900 K": [-81, -96, -100, 19]}, "seebeck_coefficient_by_axis_microvolt_per_K": {"a": {"300 K": [-32, 152, 92, 31], "600 K": [-54, 57, 158, 64], "900 K": [-48, 3, 185, 96]}, "c": {"300 K": [90, 138, 61, 29], "600 K": [-17, 94, 124, 59], "900 K": [-43, 12, 157, 86]}}, "conductivity_over_relaxation_time_1e18_per_ohm_m_s": {"300 K": [0.48, 1.0, 5.3, 39], "600 K": [1.4, 1.4, 5.1, 38], "900 K": [2.7, 2.5, 5.1, 37]}, "conductivity_over_relaxation_time_by_axis_1e18_per_ohm_m_s": {"a": {"300 K": [0.46, 0.8, 5.2, 43], "600 K": [1.5, 1.3, 5.0, 42], "900 K": [2.8, 2.6, 5.2, 41]}, "c": {"300 K": [0.51, 1.5, 5.5, 31], "600 K": [1.3, 1.4, 5.2, 31], "900 K": [2.5, 2.4, 4.9, 30]}}, "undoped_seebeck_coefficient_microvolt_per_K": {"300 K": -44, "600 K": -54, "900 K": -51}, "undoped_seebeck_coefficient_with_scattering_by_density_of_states_microvolt_per_K": {"300 K": -102, "600 K": -91, "900 K": -79}, "undoped_seebeck_coefficient_by_axis_microvolt_per_K": {"a": {"300 K": -77, "600 K": -64, "900 K": -53}, "c": {"300 K": 27, "600 K": -32, "900 K": -48}}, "undoped_conductivity_over_relaxation_time_1e18_per_ohm_m_s": {"300 K": 0.51, "600 K": 1.5, "900 K": 2.8}, "undoped_conductivity_over_relaxation_time_by_axis_1e18_per_ohm_m_s": {"a": {"300 K": 0.53, "600 K": 1.6, "900 K": 2.9}, "c": {"300 K": 0.48, "600 K": 1.4, "900 K": 2.6}}, "undoped_carriers_of_each_sign_per_cm3": {"300 K": 1.1e+18, "600 K": 4.3e+18, "900 K": 9.8e+18}, "fermi_level_below_the_valence_band_top_eV": {"300 K": [-0.01, 0.05, 0.16, 0.46], "600 K": [-0.06, -0.01, 0.13, 0.45], "900 K": [-0.11, -0.07, 0.09, 0.42]}, "conductivity_mass_in_electron_masses": {"300 K": [0.23, 0.29, 0.53, 0.73], "600 K": [0.41, 0.43, 0.56, 0.73], "900 K": [0.53, 0.54, 0.6, 0.75]}, "seebeck_mass_in_electron_masses": {"300 K": [0.28, 0.34, 0.61, 1.0], "600 K": [0.48, 0.5, 0.67, 1.1], "900 K": [0.65, 0.66, 0.75, 1.1]}, "highest_power_factor_over_relaxation_time_1e10_W_per_m_K2_s": {"300 K": 4.0, "600 K": 15, "900 K": 32}, "doping_at_that_power_factor_per_cm3": {"300 K": 3e+20, "600 K": 1e+21, "900 K": 1e+21}, "seebeck_coefficient_at_that_power_factor_microvolt_per_K": {"300 K": 58, "600 K": 63, "900 K": 93}, "with_a_coefficient_of_at_least_100_microvolt_per_K": {"highest_power_factor_over_relaxation_time_1e10_W_per_m_K2_s": {"300 K": 3.1, "600 K": 14, "900 K": 31}, "doping_at_that_power_factor_per_cm3": {"300 K": 5e+19, "600 K": 3e+20, "900 K": 8e+20}, "seebeck_coefficient_at_that_power_factor_microvolt_per_K": {"300 K": 100, "600 K": 102, "900 K": 101}}, "gap_of_these_bands_eV": 0.0}, "structure": {"cell": {"a": 6.289, "c": 12.491}, "sites": [["Hg", "8i", 0.2425, 0.2425, 0.386], ["Te", "4d", 0, 0.5, 0.25], ["Se", "2a", 0, 0, 0], ["S", "2b", 0, 0, 0.5]], "relaxed_in": "r²SCAN+rVV10", "starting_structure": "a calculated one from the Alexandria database"}, "ground_state": {"method": "r²SCAN+rVV10", "program": "dft", "energy_above_hull_meV_per_atom": 37, "magnetic_order": "none"}, "notes_on_the_results": {"notes": ["The bands are r²SCAN's, corrected by a fit to HSE06's own levels at 47 k-points. Near the edges the fit misses a point that is left out of it by about 10 meV, on average.", "The bands have next to no gap or overlap, against a gap of 0.01 eV in r²SCAN with spin–orbit coupling. A narrow gap or an overlap can change much with the method, and these results with it. HSE06 was made self-consistent on a thin k-mesh, which can widen a narrow gap by about 0.05 eV.", "Within 0.3 eV of their top, the valence bands have maxima at a point near k = (0, 0, 0.11) (2 valleys). Here k is in the reciprocal axes of the conventional cell. Valleys with a barrier of under 15 meV between them count as one.", "If the real crystal has a gap, even HSE06 may leave it too narrow or closed, since the structure was relaxed without one, which can move the bonds that set it.", "The undoped crystal's own electrons and holes change the coefficient by 10 μV/K or more up to 10¹⁹ per cm³ at 300 K, up to 10¹⁹ at 600 K and up to 10²⁰ at 900 K, and the second set's often at heavier doping and lower temperature too. Those values, of which some even have their sign reversed, hang on the gap, and on giving electrons and holes the same relaxation time.", "The highest power factor is sought among the dopings of 10¹⁷ to 10²¹ per cm³ that give the coefficient the carriers' own sign, and leave the Fermi level within 0.5 eV of the gap. At 600 and 900 K it is still rising at one of those limits. At 300, 600 and 900 K its coefficient is under 100 μV/K in size, so the carriers' own conduction of heat would leave a poor thermoelectric.", "The remaining notes are on the crystal's structure and ground state.", "The ground state's bands, in r²SCAN+rVV10, touch or overlap only slightly, and that functional can close a real gap."]}, "run_times": {"this_property": ["r²SCAN single point, 2 runs (8 atoms): 5 s (36 k-points) and 31 s (392 k-points) on 4 vCPUs.", "r²SCAN single point with band energies, 2 runs (8 atoms, 200 k-points): 12 s (bands at 100 k-points) and 21 s (bands at 301 k-points) on 16 vCPUs (AMD EPYC).", "r²SCAN single point with band energies, 2 runs (8 atoms, 200 k-points): 15 s (bands at 3 k-points) and 18 s (bands at 6 k-points) on 4 vCPUs (AMD EPYC).", "r²SCAN+SOC single point with band energies, 8 runs (8 atoms, 200 k-points): from 20 s (bands at 11 k-points) to 72 s (bands at 112 k-points) on 16 vCPUs (AMD EPYC), summing to 4.7 min.", "Gaussian-process model of a hybrid's correction to the bands, 4 runs: 1 to 2 s each on 4 vCPUs, summing to 5 s.", "HSE06+SOC single point with band energies, 2 runs (8 atoms, 16 k-points, light settings): 3.9 min (bands at 18 k-points) and 4.0 min (bands at 12 k-points) on 16 vCPUs (AMD EPYC).", "HSE06+SOC single point with band energies (8 atoms, 16 k-points, bands at 12 k-points, light settings): 2.1 min on 16 vCPUs (AMD EPYC).", "BoltzTraP2, band interpolation and Boltzmann transport (8 atoms, 8 bands, 213 irreducible k-points): 7 s on 4 vCPUs (Intel Xeon).", "BoltzTraP2, band interpolation and search for valleys (8 atoms, 8 bands, 213 irreducible k-points): 7 s on 4 vCPUs (Intel Xeon).", "Together these used 4.2 vCPU-hours."]}}